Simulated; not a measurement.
{"formula": "Cs2NpNb3O12", "space_group": "R-3m", "property": "refractive index and optical absorption", "method": {"name": "r²SCAN by independent particles, moved to HSE06's gap, without excitons, local fields, phonons or spin–orbit coupling", "program": "dft", "known_error": "In our tests on 54 crystals with direct gaps over 1.2 eV, it missed the refractive index measured below the gap by 3% on average, while Abbe numbers were about a quarter too high, and absorption near the edge was often only half the measured."}, "notes": ["The onsets share the error of HSE06's gap. In our three tests on gaps that end in an empty f level, HSE06 without spin–orbit coupling lay 0 to 1.1 eV above the measured optical gap.", "Coordinates of k are in the reciprocal axes of the conventional cell.", "The remaining notes are on the crystal's structure and ground state.", "Where empty 5f levels set the gap, that in r²SCAN can be far narrower than a hybrid functional's, and we haven't tested it against measurement.", "With spin–orbit coupling a gap in r²SCAN is usually too narrow, so it needn't be nearer the real one than the gap without."], "caution": "Some of these results are doubtful; see the notes after them.", "values": {"refractive_index_at_long_wavelengths": 2.14, "electronic_permittivity": 4.58, "refractive_index_at_589_nm": 2.23, "refractive_index_at_589_nm_by_polarisation": {"across c": 2.25, "along c": 2.2}, "birefringence_at_long_wavelengths": 0.053, "birefringence_at_589_nm": 0.051, "abbe_number": null, "onset_of_direct_absorption_at_1_per_μm_eV": 3.44, "onset_above_band_gap_eV": 0.88, "onset_of_direct_absorption_at_10_per_μm_eV": 3.81, "direct_absorption_at_589_nm_per_μm": 0, "efficiency_of_an_ideal_solar_cell_0.5_μm_thick_by_direct_absorption_percent": 1.6}, "structure": {"cell": {"a": 7.417, "c": 18.822}, "sites": [["Cs", "6c", 0, 0, 0.3852], ["Np", "3a", 0, 0, 0], ["Nb", "9d", 0.5, 0, 0.5], ["O", "18h", 0.1242, 0.8758, 0.1845], ["O", "18h", 0.1271, 0.8729, 0.938]], "relaxed_in": "r²SCAN", "starting_structure": "a calculated one from the Alexandria database"}, "ground_state": {"method": "r²SCAN", "program": "dft", "energy_above_hull_meV_per_atom": 21, "magnetic_order": "none"}, "notes_on_the_results": {"notes": ["Every transition is moved up by 1.60 eV, which makes the least direct gap 2.56 eV, as in HSE06. That is also its band gap, to within 0.02 eV.", "The transition across r²SCAN's least direct gap, at the zone-boundary point k = (0, 0, 1.5), is forbidden or nearly so: its Kane energy 2|p|²/m is under 0.01 eV. The first transition at that point whose mean Kane energy is 1 eV or more lies 2.07 eV higher.", "Direct absorption that is under 1 per μm, but can still matter in a thick piece, begins at the least direct gap of 2.56 eV.", "The polarisations' onsets lie close together: their spread, from where one reaches 1 per μm to where all do, is 0.05 eV.", "Up to 10 eV, the mean ε₂, smoothed by 0.1 eV, has peaks of 4.4 at 4.1 eV and 8.4 at 6.4 eV.", "The mean index rises by 0.0813 from 656 to 486 nm, for an Abbe number of 15.2, which doesn't count, since the crystal absorbs at or near those wavelengths.", "Sunlight (AM1.5G) offers 5.6 mA/cm² above the band gap of 2.55 eV, of which a film 500 nm thick on a mirror, with no reflection at its front, absorbs 0.8. With only the radiative loss of a perfect absorber with that gap, a film's efficiency would be 1.6%. That is as uncertain as the absorption near the edge.", "The shift exceeds the gap that it corrects, so the strength of the absorption near the edge is uncertain. With an empty 5f shell, the real absorption can begin far under HSE06's gap. UO₃'s begins about 1 eV under it (Wei et al., Chem. Sci. 16, 6744, 2025), and uranyl salts absorb from 2.5 eV (Skrodzki et al., Sci. Rep. 8, 11629, 2018), though our HSE06 gives UO₂F₂ a gap of 5.0 eV. If p, d or f levels of Np form a band edge, spin–orbit coupling mixes them, which can brighten a weak or forbidden transition, though not one that parity forbids. r²SCAN misplaces the f levels of Np, so the transitions from or to them are unreliable.", "Spin–orbit coupling, which is left out, narrows the least direct gap by 0.32 eV, and may move the onsets by as much. A solar cell's efficiency could be far from this one."]}, "run_times": {"this_property": ["HSE06 single point with band energies (18 atoms, 4×4×4 k-mesh, bands at 1 k-point): 2.0 min on 16 vCPUs (Intel Xeon).", "r²SCAN single point with independent-particle optics, 2 runs (18 atoms, 5×5×5 k-mesh): 51 s (1 k-point for the optics, 52 empty bands) and 44 min (88 empty bands, k·p interpolation between the k-points) on 4 vCPUs (Intel Xeon).", "Together these used 3.5 vCPU-hours."]}}